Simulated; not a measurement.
{"formula": "LaMgB5O10", "space_group": "P2_1/c", "property": "Bader charges", "method": {"name": "r²SCAN, with Bader's analysis of the density", "program": "our DFT code", "known_error": "In our tests on over 100 crystals, our DFT code's and VASP's mean charges of an element differed by 0.01 e in the median, and by about 0.3 e at most, in perchlorates, where our DFT code's match a calculation with all the electrons."}, "notes": ["Sites are numbered by element in the order of the structure's list, and are given only where an element's atoms differ by 0.05 e or more.", "A Bader charge is not an oxidation state: in a salt it's usually smaller, and in an alloy it also counts how the atoms share the space.", "Our own script averages the atoms' charges, and gives any maximum of the density on a bond between two like atoms of a non-metal or metalloid to those atoms.", "The remaining notes are on the crystal's structure and ground state.", "The gap in r²SCAN is typically 20 to 30% too narrow, by our tests."], "structure": {"cell": {"a": 8.815, "b": 7.611, "c": 12.689, "beta": 131.69}, "sites": [["La", "4e", 0.0514, 0.1887, 0.2348], ["Mg", "4e", 0.4889, 0.5872, 0.8793], ["B", "4e", 0.0984, 0.6707, 0.6116], ["B", "4e", 0.1594, 0.5934, 0.0103], ["B", "4e", 0.2683, 0.0335, 0.0517], ["B", "4e", 0.3582, 0.585, 0.2702], ["B", "4e", 0.4881, 0.1851, 0.9159], ["O", "4e", 0.0318, 0.7201, 0.9927], ["O", "4e", 0.0811, 0.1043, 0.9137], ["O", "4e", 0.1238, 0.5346, 0.8954], ["O", "4e", 0.2187, 0.7237, 0.243], ["O", "4e", 0.233, 0.5226, 0.6454], ["O", "4e", 0.318, 0.627, 0.5101], ["O", "4e", 0.3247, 0.5373, 0.1424], ["O", "4e", 0.327, 0.0771, 0.8166], ["O", "4e", 0.4367, 0.1559, 0.1237], ["O", "4e", 0.4392, 0.1524, 0.4314]], "relaxed_in": "r²SCAN", "starting_structure": "a measured one from the Crystallography Open Database"}, "values": {"mean_charges_e": {"La": 2.28, "Mg": 1.78, "B": 2.43, "O": -1.62}, "charges_of_unlike_sites_e": {"O1": -1.62, "O2": -1.59, "O3": -1.55, "O4": -1.62, "O5": -1.64, "O6": -1.62, "O7": -1.66, "O8": -1.62, "O9": -1.65, "O10": -1.64}, "mean_basin_volumes_Å3": {"La": 17.3, "Mg": 5.0, "B": 1.3, "O": 13.0}}, "ground_state": {"method": "r²SCAN", "program": "our DFT code", "energy_above_hull_meV_per_atom": 0, "magnetic_order": "none"}, "run_times": {"this_property": ["Our DFT code, r²SCAN single point with Bader charges (68 atoms, 75 k-points): 45 s on 16 vCPUs (AMD EPYC)."]}}